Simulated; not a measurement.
{"film": "amorphous Ga–Zn oxide (Ga:Zn = 1:2)", "defect": "one added H", "method": "Plane-wave PAW DFT in VASP 6.6.1, with the potentials In_d, Ga_d_GW, Zn, O and H, at 450 eV, in a periodic amorphous cell of about 72 metal atoms, made self-consistent at the one k-point (¼, ¼, ¼). Each run begins with a rough one in PBEsol, which in a charged cell gives a BRMIX warning, as it starts from neutral atoms. Every run is a single point at a structure that r²SCAN relaxed in our DFT code, in a cell that a learned potential had quenched. A defect's structure is a minimum from a search about one site. It needn't be the lowest there, nor its charge the stable one. The cell has one defect for about 100 O, and a uniform background cancels any charge. Its O are matched to the perfect film's by the least movement, which also names any vacant site, and a distance from the defect is from the nearest of that site and its H. The O K edge is the absorption of X-rays by one O's 1s electron, in the dipole approximation, as the mean of three polarisations. The cell is made self-consistent, without spin, with a whole 1s electron or half of one taken from that O and from the cell, in the meta-GGA r²SCAN or LAK. With that density held, the empty levels are found at four special k-points. A line's energy is its level, plus the cost in total energy of the whole hole in the same functional, plus one constant for each method, which puts crystalline ZnO's highest peak at 537.6 eV, the median of seven published spectra, which span 1.1 eV. Lines are Gaussians, 1 eV wide at half height, and there are no vibrations or excitations of a second electron. Everything is for 528 to 548 eV. The edge is where the cross-section first reaches 0.25 Mb, the mean energy is weighted by it, and a peak is a maximum that stands out by 3% of the highest. An initial-state shift is the depth of r²SCAN's 1s level with no hole, less the mean in the perfect cell. For that, the levels of the half of the atoms that lie furthest from the defect are aligned with the perfect cell's. The O is the hydroxyl's, or at a vacancy the one within 4 Å whose level the vacancy changes most, up or down. It's compared with the O at the same site of the perfect film. A film's spectrum would be the mean over all its O. The initial-state shifts aren't corrected for the charged defect's periodic images or background. In, Ga and Zn count as bonded to O within 2.65, 2.35 and 2.5 Å, and to H within 2.45, 2.2 and 2.25, and H to O within 1.3.", "film's_making": "The film is modelled by 7 cubic, periodic and stoichiometric cells of 156 atoms, with no surface and no hydrogen of their own. A learned potential cooled each from a melt, at 30 K/ps from 1,900 to 700 K, at no pressure. Most compositions were cooled more slowly, but those like this one then tend to crystallise. 1 more of this film's cells was dropped for beginning to crystallise. r²SCAN relaxed the cells to zero pressure, though a cube keeps a shear stress of about 1 GPa, and aged them: it put a vacancy (neutral, and +2) or a proton at each O, or a hydride beside each metal atom, relaxed, undid that and relaxed again, and kept any form that was over 0.04 eV lower with no O–O or metal–metal bond. A wider search can still find lower ones. A sputtered or ALD film isn't made so, and its structure may differ.", "known_errors": "At three sites in r²SCAN with a whole hole, a 3×3×3 mesh in place of the four k-points changed the cross-section by 1% on average, and moved the edge and peaks by at most 0.1 eV, though a faint peak can come or go. No larger cell was tried, and no second code has repeated a spectrum.", "lab_check": "Six measured peaks of crystalline β-Ga₂O₃, In₂O₃ and Mg(OH)₂ were compared with our nearest ones. On the scale that we had fixed beforehand, from the highest peaks of ZnO and MgO, r²SCAN's with a whole hole were 1.0 eV off on average, or 30% of the peaks' spacing, which misses our bar of 15%. That matched different peaks of MgO, so after seeing the spectra we set the scale here on ZnO alone. On it the miss is 0.5 eV (15%) with a whole hole in either functional, which is no fresh test. Half a hole does as well on the oxides, but gives no separate first peak in the hydroxide. The heights weren't checked, and we found no measured spectrum of a film like these or of a defect.", "series": "O K edges: added H atoms in amorphous Ga–Zn oxide (Ga:Zn = 1:2)", "cell": {"name": "cell 1, site 117", "atoms_with_no_defect": "Ga24 Zn48 O84", "side_Å": 12.56, "film's_density_g/cm³": 5.14}, "charge": "+1", "hydrogen_is": "a hydroxyl", "atoms_within_4_Å_of_the_defect_or_described_below,_by_their_numbers_in_this_cell,_xyz_in_Å": "H 156: 0.00 0.00 0.00; O 99: -0.34 -0.92 -0.09; O 88: 0.15 1.69 -0.30; Ga 16: 0.16 -1.52 -1.80; Zn 45: -1.65 -1.08 1.40; Zn 55: -0.60 1.29 -1.98; O 117: 0.78 0.05 -2.55; Zn 33: 1.45 -1.42 1.81; O 106: -1.92 0.86 1.74; O 94: 2.65 -1.06 0.35; Zn 51: -0.65 2.59 1.20; O 134: -0.24 -1.09 2.78; Ga 9: 1.76 2.60 -0.48; O 74: 1.29 -2.92 -1.52; O 83: -1.44 -2.03 -2.57; Zn 67: -1.11 0.70 3.59; O 89: -2.16 0.99 -3.00; Ga 7: -3.27 1.82 0.94; O 112: -3.02 -2.36 0.65; Zn 42: 3.88 0.33 0.48; O 85: 2.12 2.48 -2.31", "about_this_form": ["The film doesn't go back once this defect is undone, so its changes include a lasting rearrangement."], "O": "atom 99", "is": "a hydroxyl's O", "neighbours_(and_how_many_O_each_metal_has)": "Ga at 1.88 Å (4 O), Zn at 1.99 Å (4 O); H at 0.989 Å", "from_the_defect_Å": 0.99, "in_the_perfect_film": "Ga at 1.88 Å (4 O), Zn at 1.92 Å (4 O), Zn at 2.05 Å (4 O), Zn at 2.18 Å (5 O)", "moved_from_there_Å": 1.06, "initial-state_shift_in_r²SCAN_eV": 0.48, "of_which_the_change_from_the_perfect_film_eV": 0.8, "absorption_in_the_perfect_film": {"cross-section_in_Mb_at_every_0.5_eV_from_528_eV": {"r²SCAN, whole hole": "0.00 0.00 0.00 0.00 0.00 0.00 0.02 0.07 0.19 0.39 0.64 0.81 0.86 0.84 0.78 0.72 0.74 0.87 0.99 1.00 0.94 0.81 0.67 0.63 0.66 0.61 0.54 0.53 0.52 0.49 0.44 0.38 0.39 0.40 0.35 0.32 0.31 0.30 0.30 0.32 0.35", "r²SCAN, half a hole": "0.00 0.00 0.00 0.00 0.00 0.02 0.06 0.13 0.24 0.40 0.56 0.68 0.78 0.85 0.79 0.70 0.74 0.89 1.09 1.18 1.10 0.98 0.86 0.88 0.88 0.77 0.72 0.72 0.70 0.63 0.53 0.50 0.53 0.48 0.42 0.40 0.38 0.37 0.37 0.39 0.41", "LAK, whole hole": "0.00 0.00 0.00 0.00 0.00 0.01 0.03 0.10 0.23 0.43 0.66 0.80 0.80 0.81 0.78 0.71 0.72 0.86 0.96 0.94 0.88 0.77 0.63 0.60 0.63 0.58 0.51 0.51 0.51 0.47 0.42 0.38 0.39 0.39 0.33 0.31 0.31 0.30 0.30 0.32 0.35"}, "peaks_in_eV_(and_Mb)": {"r²SCAN, whole hole": "534.0 (0.86), 537.3 (1.00), 540.0 (0.66)", "r²SCAN, half a hole": "534.5 (0.85), 537.4 (1.18), 539.7 (0.90)", "LAK, whole hole": "534.4 (0.81), 537.1 (0.97)"}, "edge_eV": {"r²SCAN, whole hole": 532.16, "r²SCAN, half a hole": 532.03, "LAK, whole hole": 532.06}, "mean_energy_eV": {"r²SCAN, whole hole": 538.73, "r²SCAN, half a hole": 539.1, "LAK, whole hole": 538.68}}, "absorption_with_the_defect": {"cross-section_in_Mb_at_every_0.5_eV_from_528_eV": {"r²SCAN, whole hole": "0.00 0.00 0.00 0.00 0.00 0.00 0.00 0.00 0.00 0.02 0.05 0.13 0.27 0.47 0.65 0.74 0.75 0.74 0.74 0.97 1.47 1.89 1.76 1.26 0.94 0.80 0.67 0.59 0.58 0.50 0.43 0.41 0.35 0.32 0.33 0.34 0.34 0.34 0.35 0.36 0.34", "r²SCAN, half a hole": "0.00 0.00 0.00 0.00 0.00 0.00 0.00 0.00 0.01 0.04 0.08 0.15 0.25 0.38 0.50 0.60 0.61 0.52 0.48 0.58 0.82 1.21 1.48 1.42 1.46 1.54 1.35 1.17 1.00 0.82 0.70 0.56 0.48 0.49 0.49 0.45 0.41 0.42 0.44 0.41 0.39", "LAK, whole hole": "0.00 0.00 0.00 0.00 0.00 0.00 0.00 0.00 0.00 0.02 0.05 0.12 0.27 0.46 0.64 0.71 0.74 0.76 0.77 0.96 1.42 1.80 1.68 1.24 0.94 0.80 0.67 0.57 0.55 0.50 0.44 0.42 0.36 0.32 0.33 0.35 0.36 0.33 0.34 0.36 0.33"}, "peaks_in_eV_(and_Mb)": {"r²SCAN, whole hole": "538.6 (1.92)", "r²SCAN, half a hole": "535.8 (0.62), 539.1 (1.48), 540.4 (1.55)", "LAK, whole hole": "538.6 (1.82)"}, "edge_eV": {"r²SCAN, whole hole": 533.94, "r²SCAN, half a hole": 533.99, "LAK, whole hole": 533.95}, "mean_energy_eV": {"r²SCAN, whole hole": 539.69, "r²SCAN, half a hole": 540.49, "LAK, whole hole": 539.71}}, "change_from_the_perfect_film_eV": {"edge": {"r²SCAN, whole hole": 1.78, "r²SCAN, half a hole": 1.96, "LAK, whole hole": 1.89}, "mean energy": {"r²SCAN, whole hole": 0.96, "r²SCAN, half a hole": 1.39, "LAK, whole hole": 1.03}}, "run_times": ["r²SCAN ground state, with core levels and field gradients, in VASP, 2 runs (156 to 157 atoms): 458 to 930 s each on 16 vCPUs (AMD EPYC, Intel Xeon).", "r²SCAN single point with a core hole, and its absorption at that density, in VASP, 2 runs (156 to 157 atoms): 1,756 to 1,952 s each on 16 vCPUs (AMD EPYC).", "r²SCAN single point with half a core hole, and its absorption at that density, in VASP, 2 runs (156 to 157 atoms): 1,095 to 1,274 s each on 16 vCPUs (AMD EPYC).", "LAK single point with a core hole, and its absorption at that density, in VASP, 2 runs (156 to 157 atoms): 1,699 to 2,026 s each on 16 vCPUs (AMD EPYC, Intel Xeon).", "LAK ground state, with core levels and field gradients, in VASP, 2 runs (156 to 157 atoms): 488 to 1,001 s each on 16 vCPUs (AMD EPYC, Intel Xeon)."]}